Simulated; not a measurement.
{"reaction": "AsCl2(SH) → AsCl2 + SH", "what": "Loss of SH from dichloro(sulfanyl)arsine as a radical, in the gas", "ligands": {"SH": "sulfanyl"}, "about": "Each species is calculated as one uncharged molecule in vacuum, in its lowest form found, whatever its form in a real solid, liquid or vapour. Molecules are chosen to fill series, and some have never been made.", "series": ["Loss of SH from MCl2(SH) as a radical, in the gas", "Loss of X from AsCl2X as a radical, in the gas", "Loss of SH from As(SH)Z2 as a radical, in the gas"], "method": {"program": "The DFT code, in Gaussian basis sets, with all electrons and scalar relativity (X2C).", "structures": "Shapes, conformers and spins were searched with the learned potential OrbMol-v2. The lowest few of each spin were then relaxed in PBE0-D3(BJ), which also gave the harmonic vibrations. That used x2c-TZVPPall on C and H, and the energies' basis on other atoms.", "energies": "Single points on those structures, each with a search for lower electronic states, in x2c-TZVPPall (quadruple zeta from K on) with added diffuse functions, and with no counterpoise correction. Open shells are unrestricted, and so is a singlet where that lowers it. Each species has the spin that is lowest in ωB97M-V, which is the main method. ωB97M(2) is a double hybrid.", "CCSD(T)": "On restricted Hartree–Fock orbitals, in x2c-TZVPPall, plus MP2's change on going to x2c-QZVPPall with added diffuse functions. Hf to Hg instead have cc-pwCVTZ-PP and cc-pwCVQZ-PP, with core potentials. The valence is correlated, with any shells just under it, and the rest is frozen. It isn't extrapolated to a complete basis.", "thermal_terms": "An ideal gas at 1 bar, of rigid rotors with PBE0-D3(BJ)'s unscaled harmonic vibrations. The entropy of modes under about 100 cm⁻¹ is damped by Grimme's formula. Only one conformer counts, so entropies and free energies of floppy molecules are rough. All the methods share these terms, and the spin–orbit shift.", "charges_and_bond_orders": "Intrinsic charges and spin populations come from the DFT code's own form of intrinsic atomic orbitals, and bond orders are Wiberg–Mayer indices in similar orbitals.", "spin_orbit_coupling": "Only degenerate radicals' first-order lowering is counted, from their PBE0 orbitals, or for a free atom from the DFT code's built-in PBE atom."}, "check_against_measurements": "This reaction counts as unchecked, as the check had too few cases like it. On 36 measured main-group bond enthalpies (nearly all to H, halogens or alkyls, and none of them to Ga or In), ωB97M-V is off by a mean of 10 kJ/mol (3.1%), and passes the marks that were set beforehand.", "check_of_the_search": "Of 139 random reactions that were searched again, with 2.5 times the effort and other random starts, 0 of 263 species and 2 of 32 saddles came out over 4 kJ/mol lower. The largest fall in a barrier was 41 kJ/mol (13%). The reaction enthalpies moved by a mean of 0.1 kJ/mol (0.04%). That leaves out 1 whose repeat hadn't ended.", "products_less_reactants": {"enthalpy_at_298_K_kJ_per_mol": {"ωB97M-V": 240.9, "PBE0-D3(BJ)": 245.1, "r²SCAN-D4": 240.4, "ωB97M(2)": 246.4, "CCSD(T)": 238.4}, "agreement": "The 5 values agree on its sign. They span 8 kJ/mol, or 3% of ωB97M-V's.", "its_parts_kJ_per_mol": {"ωB97M-V electronic energy": 249.6, "spin–orbit shift": -2.3, "PBE0-D3(BJ) zero-point energy": -9.6, "heating to 298 K": 3.2}, "PBE0-D3(BJ)_entropy_at_298_K_J_per_mol_K": 142, "ωB97M-V_Gibbs_energy_at_1_bar_kJ_per_mol": {"298 K": 199, "500 K": 170, "700 K": 141}, "D3(BJ)_dispersion's_part_of_PBE0's_value_kJ_per_mol": 8.6}, "the_broken_bond_in_PBE0-D3(BJ)": {"ligand": "SH", "distances_Å": {"As–S": 2.23}, "bond_order": 1.02, "relaxed_force_constant_N_per_m": 203, "ligand's_intrinsic_charge_e": -0.12, "ligand's_Bader_charge_e": -0.27, "electronic_energy_to_part_the_unrelaxed_fragments_kJ_per_mol": 254, "their_relaxation_afterwards_kJ_per_mol": {"the rest": -1, "the ligand": 0}}, "ceilings_on_the_rate": {"method": "A rough ceiling, as no path was searched: the equilibrium constant, times the rate at which the two products would rejoin if every collision of hard spheres 5 Å across did so, and at most kT/h. A barrier to rejoining, a change of spin or the need to line up makes the real rate lower, perhaps by powers of ten. It's the forward rate alone, in the high-pressure limit, so a small molecule at a reactor's pressure can be far slower, and a surface far faster. The rates aren't checked against measurements, and an error of 10 kJ/mol changes one 8-fold at 300 °C. The methods share their entropies, whose error can be tenfold too, and isn't in the spread.", "200 °C": {"log10_of_the_rate_per_s": {"ωB97M-V": -9.3, "PBE0-D3(BJ)": -9.7, "r²SCAN-D4": -9.2, "ωB97M(2)": -9.9, "CCSD(T)": -9.0}, "spread_across_methods_in_powers_of_ten": 0.9, "in_ωB97M-V": {"set_by": "the products' parting", "ΔH_kJ_per_mol": 240, "log10_of_the_prefactor_of_exp(−ΔH/RT)_per_s": 17.2}}, "300 °C": {"log10_of_the_rate_per_s": {"ωB97M-V": -4.7, "PBE0-D3(BJ)": -5.1, "r²SCAN-D4": -4.6, "ωB97M(2)": -5.2, "CCSD(T)": -4.5}, "spread_across_methods_in_powers_of_ten": 0.7, "in_ωB97M-V": {"set_by": "the products' parting", "ΔH_kJ_per_mol": 240, "log10_of_the_prefactor_of_exp(−ΔH/RT)_per_s": 17.2}}, "400 °C": {"log10_of_the_rate_per_s": {"ωB97M-V": -1.5, "PBE0-D3(BJ)": -1.8, "r²SCAN-D4": -1.4, "ωB97M(2)": -1.9, "CCSD(T)": -1.3}, "spread_across_methods_in_powers_of_ten": 0.6, "in_ωB97M-V": {"set_by": "the products' parting", "ΔH_kJ_per_mol": 239, "log10_of_the_prefactor_of_exp(−ΔH/RT)_per_s": 17.1}}}, "species": [{"species": "AsCl2(SH)", "name": "dichloro(sulfanyl)arsine", "formula": "HAsCl2S", "spin": "singlet", "starts_relaxed": {"by the learned potential": 24, "by DFT, until clearly higher": 4}, "in_PBE0-D3(BJ)": {"bonds_to_the_centre": [{"ligand": "Cl", "count": 1, "distances_Å": {"As–Cl": 2.171}, "bond_order": 0.91, "relaxed_force_constant_N_per_m": 229, "ligand's_intrinsic_charge_e": -0.28}, {"ligand": "Cl", "count": 1, "distances_Å": {"As–Cl": 2.188}, "bond_order": 0.88, "relaxed_force_constant_N_per_m": 206, "ligand's_intrinsic_charge_e": -0.3}, {"ligand": "SH", "count": 1, "distances_Å": {"As–S": 2.23}, "bond_order": 1.02, "relaxed_force_constant_N_per_m": 203, "ligand's_intrinsic_charge_e": -0.12}], "angles_degrees": {"Cl–As–Cl": [99], "Cl–As–S": [95, 102]}, "centre's_charge_e": {"intrinsic": 0.7, "Bader": 1.22}, "dipole_moment_D": 2.23, "highest_filled_level_eV": -7.91, "orbital_gap_eV": 6.14, "zero_point_energy_kJ_per_mol": 31.7, "entropy_at_298_K_J_per_mol_K": 354, "strongest_harmonic_infrared_bands_[cm⁻¹,km/mol]": [[117, 5], [200, 7], [379, 91], [391, 48], [411, 26]], "atoms_Å": "As 0.000 0.000 0.000; Cl 0.032 0.291 -2.151; Cl 0.147 2.088 0.638; S 2.124 -0.667 0.126; H 1.977 -1.049 1.408"}}, {"species": "AsCl2", "name": "arsenic dichloride", "formula": "AsCl2", "spin": "doublet", "⟨S²⟩_in_ωB97M-V": 0.753, "starts_relaxed": {"by the learned potential": 8, "by DFT, until clearly higher": 3}, "in_PBE0-D3(BJ)": {"bonds_to_the_centre": [{"ligand": "Cl", "count": 2, "distances_Å": {"As–Cl": 2.158}, "bond_order": 1.02, "relaxed_force_constant_N_per_m": 240, "ligand's_intrinsic_charge_e": -0.25}], "angles_degrees": {"Cl–As–Cl": [101]}, "centre's_charge_e": {"intrinsic": 0.51, "Bader": 0.94}, "centre's_intrinsic_spin_population": 0.87, "dipole_moment_D": 1.55, "highest_filled_level_eV": -6.62, "orbital_gap_eV": 3.27, "zero_point_energy_kJ_per_mol": 5.9, "entropy_at_298_K_J_per_mol_K": 300, "strongest_harmonic_infrared_bands_[cm⁻¹,km/mol]": [[161, 1], [402, 94], [425, 27]], "atoms_Å": "As 0.000 0.000 0.000; Cl -0.636 -0.340 2.035; Cl 1.791 -1.202 -0.069"}}, {"species": "SH", "name": "sulfanyl radical", "formula": "HS", "smiles": "[SH]", "spin": "doublet", "⟨S²⟩_in_ωB97M-V": 0.753}], "run_times": ["search over shapes, conformers and spins, with the learned potential OrbMol-v2, 3 runs (2 to 5 atoms): 11 to 34 s each on 4 vCPUs (AMD EPYC).", "PBE0-D3(BJ) relaxations and vibrations, in the DFT code, 3 runs (2 to 5 atoms): 5 to 235 s each on 4 vCPUs (AMD EPYC).", "single points in four functionals, with PBE0's charges and bond orders, in the DFT code, 3 runs (2 to 5 atoms): 8 to 53 s each on 4 vCPUs (AMD EPYC).", "CCSD(T) in a triple-zeta basis, and MP2 in a quadruple-zeta one, in the DFT code (5 atoms): 26 s on 8 vCPUs (AMD EPYC).", "CCSD(T) in a triple-zeta basis, and MP2 in a quadruple-zeta one, in the DFT code, 2 runs (2 to 3 atoms): 4 to 23 s each on 4 vCPUs (AMD EPYC).", "PBE0-D3(BJ) single points of the two unrelaxed fragments, in the DFT code (3 atoms): 8 s on 4 vCPUs (AMD EPYC)."]}